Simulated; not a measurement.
{"material": "HfO2 with Ta on 3.12% of the cation sites and N on 1.56% of the anion sites, stress-free", "series": ["Fluorite oxides with 1 Ta on cation sites and 1 N on anion sites, in a cell of 32 formula units, stress-free: the host changes", "HfO2 with 1 X on cation sites and 1 N on anion sites, in a cell of 32 formula units, stress-free: the element X changes", "HfO2 with n Ta on cation sites and n N on anion sites, in a cell of 32 formula units, stress-free: the number n changes"], "method": "Plane-wave PAW DFT in our DFT code, with static nuclei, in a neutral periodic cell of 32 formula units, Hf31TaO63N. Structures were searched with the learned potential PET-MAD, which also proposed the steps, and relaxed on r²SCAN+rVV10's forces at the k-point (¼, ¼, ¼). Values in r²SCAN, PBEsol and LDA are each relaxed again in that functional, on its own lattice, and HSE06's are single points on the r²SCAN+rVV10 structures. Energies, gaps and charges are taken on four k-points that include Γ, after a search for lower electronic states, which also tries spin in the main method, and in the others if the gap is narrow. A gap is between the last filled and the first empty level there, a defect's included. The smooth cutoff is centred at 570 eV, or 510 eV in HSE06. The cell's edges are free and its angles held. The polar phase's long axis is a, its polar and spacer layers alternate along b, and its polar axis is c. Space groups are those of the pure oxides. The starting state was tested for a plateau by relaxing its atoms further, towards 0.001 eV/Å, and then its cell if they moved, and any fall of over 0.5 meV per formula unit was kept. The reversed states and any minimum on a route weren't tested so. The cations are in one fixed quasi-random arrangement. Coordinations are Hoppe's effective ones, with their weighted bond lengths. The dopants' and vacancies' sites aren't searched again in the reversed state, so it can differ in energy. Uniform reversal is a climbing elastic band on which the rows of anions along c are held in step, as is the ions' net shift along a and b. The atoms are otherwise free. A barrier is its top over the starting state. That top wasn't tested for a second unstable direction, so a lower way may lie beside it. The polarisation is half the charge that a reversal moves along c, by Berry phases. Those phases, and the images' and the reversed state's energies, are at (¼, ¼, ¼). The steepest slope is the field along c at which the band's own path would run downhill throughout. Nothing is relaxed in a field, so it only estimates the intrinsic coercive field. Real films switch by nuclei and moving walls, at lower fields. The free path holds no atoms, and its barrier depends on the cell's size. It was searched with PET-MAD, on which its way between the saddles rests. The other methods have only the saddle that is highest in the main one.", "known_errors": ["The checks against measurements give mean differences, for r²SCAN+rVV10 unless another method is named. Our marks were set beforehand. A value's is in brackets, and changes between compositions or stresses have to be within 50% of their size, with 80% going the right way.", "The polarisation by the tetragonal route, against spontaneous ones inferred from Y-doped HfO2 films: 12% off on 3 values (mark 20%). This met our marks.", "That polarisation, against √3 times the remanent one of (111) HfO2 films with Ce, Y or Zr: 2.1 times as large on 5 values (mark 20%); the changes are 46% off; 2 of 2 go the right way. This missed our marks. A remanent value counts only the part of a film that is polar and switches.", "The steepest slope of a uniform reversal's energy against its polarisation, on the route where it's least, against the coercive fields along c of (111) HfO2 films with Ce, Y or Zr: 7.7 times as large on 5 values (mark 50%). This missed our marks. Films switch by nuclei and moving walls.", "Barriers have no measured values. Other dopants weren't checked, nor the effects of vacancies or strain.", "VASP's r²SCAN+rVV10 differs by 4% on 22 barriers (of 74 meV per formula unit on average).", "In undoped crystals, on 24 barriers (of 106 meV per formula unit on average), the differences from the RPA are 5% for r²SCAN+rVV10, 7% for r²SCAN, 5% for PBEsol, 9% for LDA and 12% for HSE06.", "The free path is searched twice, the second time harder, and the lower sound one is kept. ", "Our DFT code warns that the Berry phases' mesh is coarse, but 2×2×4 k-points changed 15 polarisations by 0.3% at most.", "Another quasi-random arrangement of the dopants changed 48 uniform barriers by 11% on average, and 37 meV per formula unit at most."], "starting_state": {"r²SCAN+rVV10": {"a_b_c_A": [5.23, 5.013, 5.043], "volume_per_cation_site_A3": 33.05, "by_element": {"Ta": {"coordination": 6.5, "bond_A": 2.058, "bader_charge_e": 2.96}, "Hf": {"coordination": 6.8, "bond_A": 2.132, "bader_charge_e": 2.73}, "O": {"coordination": 3.4, "bond_A": 2.129, "bader_charge_e": -1.36}, "N": {"coordination": 3.6, "bond_A": 2.095, "bader_charge_e": -1.66}}, "mean_anion_shifts_from_fluorite_A": {"tetragonal_along_a": 0.353, "polar_along_c": 0.285, "antipolar_along_c": 0.285}}, "gap_eV": {"r²SCAN+rVV10": 4.08, "HSE06": 5.11}}, "uniform_reversal": {"by the tetragonal structure": {"motion": "The threefold oxygens go back through their fluorite sites, and the same layers end polar.", "barrier_meV_per_formula_unit": {"r²SCAN+rVV10": 85.8, "r²SCAN": 84.2, "PBEsol": 80.8, "LDA": 80.3, "HSE06": 80.3}, "polarisation_uC_per_cm2": {"r²SCAN+rVV10": 54.0, "r²SCAN": 52.0, "PBEsol": 54.4, "LDA": 56.8}, "steepest_slope_as_a_field_there_and_back_MV_per_cm": {"r²SCAN+rVV10": [19.5, 19.9], "r²SCAN": [18.2, 19.3], "PBEsol": [18.7, 19.2], "LDA": [19.0, 19.3]}, "reversed_state's_energy_meV_per_formula_unit": {"r²SCAN+rVV10": -0.3, "r²SCAN": -0.2, "PBEsol": -0.5, "LDA": -0.6}, "r²SCAN+rVV10": {"band": "It began as a straight one by the undistorted tetragonal structure, since a band by way of the relaxed tetragonal minimum was higher.", "anions'_mean_travel_against_the_cations_A": 0.571, "effective_charge_of_an_anion_over_that_travel_e": -1.95, "images": {"charge_switched_uC_per_cm2": [0.0, 7.3, 14.4, 21.4, 29.5, 38.2, 54.8, 71.3, 79.6, 87.4, 94.2, 100.9, 108.0], "energy_meV_per_formula_unit": [0.0, 9.6, 33.1, 60.5, 80.3, 85.9, 81.9, 84.2, 79.2, 60.1, 32.9, 9.4, -0.3], "largest_force_left_eV_per_A": 0.04}}, "top": {"r²SCAN+rVV10": {"a_b_c_A": [5.198, 5.048, 5.049], "volume_per_cation_site_A3": 33.12, "by_element": {"Ta": {"coordination": 4.9, "bond_A": 1.99, "bader_charge_e": 2.92}, "Hf": {"coordination": 6.4, "bond_A": 2.128, "bader_charge_e": 2.73}, "O": {"coordination": 3.2, "bond_A": 2.125, "bader_charge_e": -1.37}, "N": {"coordination": 3.0, "bond_A": 2.051, "bader_charge_e": -1.65}}, "mean_anion_shifts_from_fluorite_A": {"tetragonal_along_a": 0.291, "polar_along_c": 0.076, "antipolar_along_c": 0.052}}, "gap_eV": {"r²SCAN+rVV10": 4.3, "HSE06": 5.34}}}, "with the layers changing roles": {"motion": "The spacer layers turn polar as the polar ones turn into spacers. Halfway is the Pbcn structure, or the tetragonal one where the antipolar shift vanishes.", "barrier_meV_per_formula_unit": {"r²SCAN+rVV10": 88.3, "r²SCAN": 61.3, "PBEsol": 87.6, "LDA": 131.5, "HSE06": 49.1}, "HSE06_along_the_band": {"about": "The r²SCAN+rVV10 top is image 8, where the start is 0. HSE06 was run on each inner image whose r²SCAN+rVV10 energy over the start is positive and exceeds 80% of HSE06's at that top, and its highest counts as its top. Its own path wasn't relaxed.", "energy_by_image_meV_per_formula_unit": {"2": 31.2, "3": 45.5, "4": 42.2, "5": 13.0, "6": -8.5, "7": 15.1, "8": 45.9, "9": 49.1, "10": 35.5}}, "another_way": "In r²SCAN+rVV10 this band keeps an antipolar shift halfway, as the Pbcn structure does. A second band to the same state, begun by the tetragonal structure, has a barrier of 85.8 meV per formula unit. So this route's other values aren't for the lowest way to that state.", "polarisation_uC_per_cm2": {"r²SCAN+rVV10": 54.5, "r²SCAN": 52.4, "PBEsol": 54.9, "LDA": 57.4}, "steepest_slope_as_a_field_there_and_back_MV_per_cm": {"r²SCAN+rVV10": [15.8, 15.9], "r²SCAN": [19.5, 17.5], "PBEsol": [15.6, 15.5], "LDA": [20.9, 20.9]}, "reversed_state's_energy_meV_per_formula_unit": {"r²SCAN+rVV10": 4.5, "r²SCAN": 4.5, "PBEsol": 5.4, "LDA": 5.5}, "antipolar_shift_near_halfway_A": {"r²SCAN+rVV10": 0.4, "r²SCAN": 0.41, "PBEsol": 0.4, "LDA": 0.39}, "r²SCAN+rVV10": {"anions'_mean_travel_against_the_cations_A": 0.573, "effective_charge_of_an_anion_over_that_travel_e": -1.96, "images": {"charge_switched_uC_per_cm2": [0.0, 10.4, 21.7, 31.7, 39.2, 49.2, 54.9, 60.5, 70.7, 77.7, 87.3, 98.6, 109.0], "energy_meV_per_formula_unit": [0.0, 16.2, 51.8, 78.4, 85.9, 72.3, 60.6, 73.7, 88.5, 81.5, 56.0, 20.4, 4.5], "largest_force_left_eV_per_A": 0.04}}, "top": {"r²SCAN+rVV10": {"a_b_c_A": [5.499, 4.993, 5.111], "volume_per_cation_site_A3": 35.09, "by_element": {"Ta": {"coordination": 5.3, "bond_A": 1.988, "bader_charge_e": 2.91}, "Hf": {"coordination": 5.8, "bond_A": 2.087, "bader_charge_e": 2.74}, "O": {"coordination": 2.9, "bond_A": 2.085, "bader_charge_e": -1.37}, "N": {"coordination": 2.5, "bond_A": 1.991, "bader_charge_e": -1.63}}, "mean_anion_shifts_from_fluorite_A": {"tetragonal_along_a": 0.479, "polar_along_c": -0.097, "antipolar_along_c": 0.31}}, "gap_eV": {"r²SCAN+rVV10": 4.4, "HSE06": 5.43}}}, "across the cation planes": {"motion": "The threefold oxygens go on through a plane of cations, by the Pbcm structure. That moves charge the opposite way to the other two routes.", "barrier_meV_per_formula_unit": {"r²SCAN+rVV10": 162.5, "r²SCAN": 175.9, "PBEsol": 161.1, "LDA": 156.3, "HSE06": 191.0}, "polarisation_uC_per_cm2": {"r²SCAN+rVV10": 67.9, "r²SCAN": 69.2, "PBEsol": 67.6, "LDA": 67.3}, "steepest_slope_as_a_field_there_and_back_MV_per_cm": {"r²SCAN+rVV10": [19.8, 19.2], "r²SCAN": [20.6, 20.2], "PBEsol": [20.8, 20.7], "LDA": [20.3, 21.3]}, "reversed_state's_energy_meV_per_formula_unit": {"r²SCAN+rVV10": 3.2, "r²SCAN": 3.6, "PBEsol": 2.7, "LDA": 2.4}, "r²SCAN+rVV10": {"anions'_mean_travel_against_the_cations_A": 0.686, "effective_charge_of_an_anion_over_that_travel_e": -2.04, "images": {"charge_switched_uC_per_cm2": [0.0, 8.1, 18.9, 32.4, 47.7, 64.7, 86.0, 103.0, 116.9, 127.8, 135.7], "energy_meV_per_formula_unit": [0.0, 10.7, 45.5, 100.1, 148.0, 162.6, 150.4, 103.5, 49.2, 13.9, 3.2], "largest_force_left_eV_per_A": 0.07}}, "top": {"r²SCAN+rVV10": {"a_b_c_A": [5.232, 4.937, 4.997], "volume_per_cation_site_A3": 32.27, "by_element": {"Ta": {"coordination": 5.9, "bond_A": 2.034, "bader_charge_e": 2.94}, "Hf": {"coordination": 6.4, "bond_A": 2.124, "bader_charge_e": 2.71}, "O": {"coordination": 3.2, "bond_A": 2.112, "bader_charge_e": -1.36}, "N": {"coordination": 3.8, "bond_A": 2.081, "bader_charge_e": -1.65}}, "mean_anion_shifts_from_fluorite_A": {"tetragonal_along_a": 0.387, "polar_along_c": 0.607, "antipolar_along_c": 0.608}}, "gap_eV": {"r²SCAN+rVV10": 4.18, "HSE06": 5.22}}}}, "easiest_uniform_route": {"r²SCAN+rVV10": "by the tetragonal structure or with the layers changing roles (within 2 meV)", "r²SCAN": "with the layers changing roles", "note": "r²SCAN+rVV10 counts the second band with the layers changing roles. The other methods have only the first bands."}, "lowest_free_path_found": {"search": "PET-MAD relaxed 14 paths, towards 3 reversed states. The one that was kept, by its r²SCAN+rVV10 top, began as the route across the cation planes, taken by single rows of oxygen. It has 6 high summits in PET-MAD, of which r²SCAN+rVV10 refined 1. No path began from the second, lower band with the layers changing roles, which might have led to a lower one.", "barrier_meV_per_formula_unit": {"r²SCAN+rVV10": 59.8, "r²SCAN": 64.4, "PBEsol": 58.4, "LDA": 57.9}, "PET-MAD": {"deepest_well_on_the_way_under_both_polar_states_meV_per_formula_unit": 13}, "r²SCAN+rVV10": {"barrier_eV_per_cell": 1.91, "barrier_over_the_lowest_uniform_one": 0.7, "rows_of_oxygen_at_the_top": {"under a fifth of the way": 0, "on their way": 3, "over four fifths of the way": 5}}, "top": {"r²SCAN+rVV10": {"a_b_c_A": [5.22, 4.988, 5.038], "volume_per_cation_site_A3": 32.79, "by_element": {"Ta": {"coordination": 6.6, "bond_A": 2.06, "bader_charge_e": 2.96}, "Hf": {"coordination": 6.7, "bond_A": 2.13, "bader_charge_e": 2.72}, "O": {"coordination": 3.4, "bond_A": 2.125, "bader_charge_e": -1.36}, "N": {"coordination": 3.8, "bond_A": 2.102, "bader_charge_e": -1.66}}, "mean_anion_shifts_from_fluorite_A": {"tetragonal_along_a": 0.32, "polar_along_c": 0.812, "antipolar_along_c": 0.81}}, "gap_eV": {"r²SCAN+rVV10": 4.13, "HSE06": 5.16}}}, "changes": {"from": "HfO2, stress-free", "the barrier to uniform reversal by the tetragonal structure, in meV per formula unit": {"r²SCAN+rVV10": 0.2, "r²SCAN": -0.4, "PBEsol": 1.0, "LDA": 1.4, "HSE06": 0.1, "methods_agree_on_the_sign": "too close to tell"}, "the barrier to uniform reversal with the layers changing roles, in meV per formula unit": {"r²SCAN+rVV10": -4.5, "r²SCAN": -4.2, "PBEsol": -2.7, "LDA": -3.1, "HSE06": -2.9, "methods_agree_on_the_sign": "yes"}, "the barrier to uniform reversal across the cation planes, in meV per formula unit": {"r²SCAN+rVV10": -5.2, "r²SCAN": -6.1, "PBEsol": -9.4, "LDA": -9.9, "HSE06": -9.1, "methods_agree_on_the_sign": "yes"}, "the barrier on the lowest free path found, in meV per formula unit": {"r²SCAN+rVV10": -1.1, "r²SCAN": -1.0, "PBEsol": -1.6, "LDA": -1.8, "HSE06": -1.5, "methods_agree_on_the_sign": "too close to tell"}, "the polarisation that reverses by the tetragonal structure, in μC/cm²": {"r²SCAN+rVV10": 0.1, "r²SCAN": -0.2, "PBEsol": 0.0, "LDA": -0.1, "methods_agree_on_the_sign": "too close to tell"}, "the polarisation that reverses across the cation planes, in μC/cm²": {"r²SCAN+rVV10": -0.3, "r²SCAN": -0.1, "PBEsol": -0.1, "LDA": -0.1, "methods_agree_on_the_sign": "too close to tell"}}, "r²SCAN+rVV10_structure_at_the_top_by_the_tetragonal_structure": {"cell_A": [[10.396, 0.0, 0.0], [0.0, 10.096, 0.0], [0.0, 0.0, 10.098]], "fractional_positions": {"Ta": "0.0014 0.0085 0.0212", "Hf": "0.0030 0.0024 0.5129; 0.9932 0.2451 0.2604; 0.9952 0.2509 0.7648; 0.0048 0.5003 0.0155; 0.0033 0.5018 0.5128; 0.9929 0.7469 0.2631; 0.9984 0.7512 0.7671; 0.2467 0.0017 0.2651; 0.2449 0.9985 0.7623; 0.2558 0.2489 0.0146; 0.2534 0.2495 0.5138; 0.2462 0.5025 0.2641; 0.2444 0.5004 0.7619; 0.2570 0.7449 0.0111; 0.2539 0.7489 0.5128; 0.5021 0.0017 0.0125; 0.5054 0.0013 0.5130; 0.4956 0.2479 0.2636; 0.4963 0.2483 0.7618; 0.5044 0.4995 0.0131; 0.5054 0.5007 0.5138; 0.4956 0.7483 0.2641; 0.4980 0.7471 0.7614; 0.7469 0.0023 0.2613; 0.7476 0.0040 0.7632; 0.7523 0.2467 0.0167; 0.7544 0.2497 0.5142; 0.7466 0.5009 0.2637; 0.7496 0.5021 0.7666; 0.7491 0.7489 0.0150; 0.7544 0.7501 0.5148", "O": "0.1488 0.1276 0.1384; 0.1016 0.1314 0.3908; 0.1496 0.1339 0.6449; 0.0937 0.1226 0.8953; 0.0964 0.3814 0.1504; 0.1580 0.3865 0.4035; 0.0944 0.3855 0.6509; 0.1548 0.3751 0.8970; 0.1482 0.6330 0.1418; 0.1010 0.6312 0.3910; 0.1502 0.6335 0.6423; 0.1022 0.6248 0.8903; 0.0857 0.8891 0.1494; 0.1558 0.8841 0.4019; 0.0943 0.8864 0.6526; 0.1589 0.8759 0.8989; 0.3973 0.1196 0.1415; 0.3510 0.1212 0.3908; 0.3995 0.1189 0.6408; 0.3475 0.1159 0.8923; 0.3451 0.3678 0.1510; 0.4065 0.3680 0.4009; 0.3455 0.3668 0.6513; 0.4068 0.3624 0.9029; 0.3995 0.6193 0.1415; 0.3513 0.6212 0.3911; 0.3998 0.6188 0.6411; 0.3523 0.6141 0.8916; 0.3396 0.8656 0.1519; 0.4054 0.8689 0.4002; 0.3455 0.8660 0.6513; 0.4091 0.8620 0.9027; 0.6441 0.1297 0.1413; 0.6013 0.1309 0.3911; 0.6493 0.1302 0.6407; 0.5990 0.1305 0.8910; 0.5952 0.3819 0.1519; 0.6566 0.3837 0.4020; 0.5961 0.3826 0.6515; 0.6564 0.3850 0.9026; 0.6481 0.6286 0.1411; 0.6011 0.6304 0.3913; 0.6511 0.6297 0.6419; 0.6013 0.6307 0.8917; 0.5918 0.8823 0.1500; 0.6562 0.8832 0.4016; 0.5958 0.8824 0.6506; 0.6587 0.8856 0.9015; 0.8505 0.1187 0.3943; 0.9003 0.1205 0.6420; 0.8487 0.1294 0.8854; 0.8450 0.3658 0.1517; 0.9063 0.3665 0.4006; 0.8457 0.3676 0.6514; 0.9041 0.3759 0.8982; 0.8987 0.6143 0.1425; 0.8510 0.6206 0.3916; 0.9022 0.6211 0.6426; 0.8521 0.6309 0.8896; 0.8389 0.8562 0.1568; 0.9067 0.8672 0.4014; 0.8459 0.8675 0.6529; 0.9114 0.8807 0.9061", "N": "0.8971 0.1117 0.1369"}}, "run_times": ["tighter r²SCAN+rVV10 relaxations of the phases in our DFT code, 6 runs (96 atoms): 54 to 300 s each on 8 vCPUs (AMD EPYC, AMD EPYC 9755, Intel Xeon).", "one route's r²SCAN+rVV10 relaxations and elastic bands in our DFT code, with starts and steps from PET-MAD, 5 runs (96 atoms): 619 to 2,619 s each on 8 vCPUs (AMD EPYC, Intel Xeon).", "a search for paths with PET-MAD, and its r²SCAN+rVV10 saddles in our DFT code, 2 runs (96 atoms): 1,273 to 1,972 s each on 16 vCPUs (AMD EPYC, Intel Xeon).", "r²SCAN+rVV10 single points in our DFT code, with a search for lower electronic states and Bader charges (96 atoms): 2,982 s on 8 vCPUs (Intel Xeon).", "the phases, bands and saddle relaxed again in r²SCAN, in our DFT code, with steps from PET-MAD (96 atoms): 1,653 s on 8 vCPUs (AMD EPYC).", "tighter r²SCAN relaxations of the phases in our DFT code (96 atoms): 798 s on 8 vCPUs (Intel Xeon).", "r²SCAN single points in our DFT code, with a search for lower electronic states (96 atoms): 2,202 s on 8 vCPUs (Intel Xeon).", "the phases, bands and saddle relaxed again in PBEsol, in our DFT code, with steps from PET-MAD (96 atoms): 2,797 s on 8 vCPUs (Intel Xeon).", "tighter PBEsol relaxations of the phases in our DFT code (96 atoms): 210 s on 8 vCPUs (AMD EPYC).", "PBEsol single points in our DFT code, with a search for lower electronic states (96 atoms): 318 s on 8 vCPUs (Intel Xeon).", "the phases, bands and saddle relaxed again in LDA, in our DFT code, with steps from PET-MAD (96 atoms): 1,669 s on 8 vCPUs (Intel Xeon).", "tighter LDA relaxations of the phases in our DFT code (96 atoms): 257 s on 8 vCPUs (Intel Xeon).", "LDA single points in our DFT code, with a search for lower electronic states (96 atoms): 279 s on 8 vCPUs (Intel Xeon).", "HSE06 single points in our DFT code, with a search for lower electronic states (96 atoms): 9,970 s on 16 vCPUs (Intel Xeon).", "r²SCAN+rVV10 single points in our DFT code, with a search for lower electronic states and Berry phases (96 atoms): 4,546 s on 8 vCPUs (Intel Xeon).", "r²SCAN single points in our DFT code, with a search for lower electronic states and Berry phases (96 atoms): 4,187 s on 8 vCPUs (Intel Xeon).", "PBEsol single points in our DFT code, with a search for lower electronic states and Berry phases (96 atoms): 811 s on 8 vCPUs (Intel Xeon).", "LDA single points in our DFT code, with a search for lower electronic states and Berry phases (96 atoms): 1,451 s on 8 vCPUs (Intel Xeon).", "r²SCAN+rVV10 single points in our DFT code, with a search for lower electronic states (96 atoms): 325 s on 8 vCPUs (Intel Xeon).", "HSE06 single points in our DFT code, with a search for lower electronic states (96 atoms): 94 s on one H100."]}